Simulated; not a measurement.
{"formula": "ScHfAl", "space_group": "P6_3/mmc", "property": "orbital make-up of the electronic states", "method": {"name": "r²SCAN, with Löwdin's projections of the states", "program": "our DFT code", "known_error": "In our tests on 61 crystals, our DFT code and VASP agreed within 0.05 eV on a centre and 1 point on a share nine times in ten, but another choice of orbitals often changes a share by 10 to 60% of itself, and typically moves a centre by 0.1 eV, or by 0.3 for an early metal's d and 0.7 for a metal's p."}, "notes": ["Our DFT code projects the states on free atoms' orbitals, made orthogonal by Löwdin's method, and our own script averages over energy, so counts and shares are approximate.", "A shell's centre is the mean energy of the middle 80% of its filled states, over all its element's atoms, and its marks are the means around their 10% and 90% points. Its count includes its share of the bonds, so a formally empty shell has one too.", "Energies are from the Fermi level, and states are counted down to −17 eV. A shell may have gaps between its marks, so its centre is a mean and needn't be a level. Weight in a distant band can pull a mark far out, and the centre too.", "Densities of states are of both spins, and are converged to about 5%, except beside narrow peaks and in dips. Those at the Fermi level are averaged over about 0.1 eV, so beside a steep edge they take in its tail.", "The rest of the states lies in shells that aren't named, such as most elements' outer s, or in no orbital, as between the atoms. Most metals' empty p shells aren't projected on, so their neighbours' counts and shares take in part of that weight.", "The d shell of Sc is wide enough to take in part of the neighbours' states, so its weight in the filled states and at the Fermi level can be too high.", "These states are calculated without spin–orbit coupling, which would split Hf 5d."], "caution": "The crystal's structure or ground state is in some doubt; see the notes after the results.", "structure": {"cell": {"a": 4.84, "c": 6.024}, "sites": [["Sc", "2c", "1/3", "2/3", 0.25], ["Hf", "2a", 0, 0, 0], ["Al", "2d", "1/3", "2/3", 0.75]], "relaxed_in": "r²SCAN", "starting_structure": "a calculated one from the Alexandria database"}, "values": {"filled_shells": {"Sc 3d": {"electrons_per_atom": 1.9, "centre_eV": -1.45, "lower_mark_eV": -4.0, "upper_mark_eV": -0.2}, "Hf 5d": {"electrons_per_atom": 3.0, "centre_eV": -1.51, "lower_mark_eV": -4.1, "upper_mark_eV": -0.3}, "Al 3p": {"electrons_per_atom": 2.6, "centre_eV": -2.06, "lower_mark_eV": -4.4, "upper_mark_eV": -0.7}}, "states_at_the_fermi_level_per_eV_per_atom": 0.88, "mean_states_per_eV_per_atom_in_ranges_from_the_fermi_level": {"−1.5 to 0 eV": 0.9, "−0.3 to 0 eV": 0.81, "0 to 0.3 eV": 0.86, "0 to 1.5 eV": 0.71}, "shares_at_the_fermi_level_percent": {"Hf 5d": 43, "Sc 3d": 42, "Al 3p": 10, "the rest": 6}, "states_at_the_fermi_level_per_eV_per_atom_of_its_element": {"Sc 3d": 1.09, "Hf 5d": 1.12, "Al 3p": 0.26}}, "ground_state": {"method": "r²SCAN", "program": "our DFT code", "energy_above_hull_meV_per_atom": 60, "magnetic_order": "antiferromagnetic"}, "notes_on_the_results": {"notes": ["Within 1.5 eV of the Fermi level the density of states, per eV and atom and averaged over about 0.1 eV, is highest (1.34) at −1.20 eV. It stays above half of that from −1.38 to +0.62 eV. Within 1.5 eV of the Fermi level it is lowest (0.15) at +0.85 eV.", "The remaining notes are on the crystal's structure and ground state.", "Only some starts reach its moments, and DFT often gives such a metal moments that the real one lacks, so this one's may not be real."]}, "run_times": {"this_property": ["Our DFT code, r²SCAN single point with density of states, 2 runs (12 atoms, 240 k-points, 1,232-point k-mesh for the density of states, spin-polarised): 42 s to 1.7 min each on 16 vCPUs."]}}